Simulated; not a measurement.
{"formula": "ZnInCrSe4", "space_group": "Imma", "property": "orbital make-up of the electronic states", "method": {"name": "r²SCAN, with Löwdin's projections of the states", "program": "our DFT code", "known_error": "In our tests on 61 crystals, our DFT code and VASP agreed within 0.05 eV on a centre and 1 point on a share nine times in ten, but another choice of orbitals often changes a share by 10 to 60% of itself, and typically moves a centre by 0.1 eV, or by 0.3 for an early metal's d and 0.7 for a metal's p."}, "notes": ["Our DFT code projects the states on free atoms' orbitals, made orthogonal by Löwdin's method, and our own script averages over energy, so counts and shares are approximate.", "A shell's centre is the mean energy of the middle 80% of its filled states, over all its element's atoms, and its marks are the means around their 10% and 90% points. Its count includes its share of the bonds, so a formally empty shell has one too.", "In our tests against measurement (in arXiv:1505.05245 and arXiv:2007.11150), r²SCAN put the d states of Zn and Cd 1.6 to 3.2 eV too high.", "Energies are from the valence-band top, and states are counted down to −17 eV. A shell may have gaps between its marks, so its centre is a mean and needn't be a level. Weight in a distant band can pull a mark far out, and the centre too.", "The shares of the highest filled and the lowest empty state are means over any states that are degenerate with them. Those within 0.3 eV can differ, since a flatter band nearby can outweigh that state.", "The rest of the states lies in shells that aren't named, such as most elements' outer s, or in no orbital, as between the atoms. Most metals' empty p shells aren't projected on, so their neighbours' counts and shares take in part of that weight.", "These states are calculated without spin–orbit coupling, which would split In 5p and Se 4p.", "The remaining notes are on the crystal's structure and ground state.", "r²SCAN can choose the wrong magnetic order, or give one to a crystal that really has none."], "caution": "The crystal's structure or ground state is in some doubt; see the notes after the results.", "structure": {"cell": {"a": 7.636, "b": 7.681, "c": 10.932}, "sites": [["Zn", "4e", 0, 0.25, 0.6231], ["In", "4a", 0, 0, 0], ["Cr", "4c", 0.25, 0.25, 0.25], ["Se", "8h", 0, 0.0223, 0.2505], ["Se", "8i", 0.2474, 0.25, 0.0161]], "relaxed_in": "r²SCAN", "starting_structure": "a calculated one from the Alexandria database"}, "values": {"filled_shells": {"Zn 3d": {"electrons_per_atom": 10.0, "centre_eV": -6.75, "lower_mark_eV": -6.9, "upper_mark_eV": -6.4}, "In 5s": {"electrons_per_atom": 1.0, "centre_eV": -6.03, "lower_mark_eV": -12.8, "upper_mark_eV": -2.8}, "In 5p": {"electrons_per_atom": 1.6, "centre_eV": null, "lower_mark_eV": null, "upper_mark_eV": -1.4}, "Cr 3d": {"electrons_per_atom": 4.7, "centre_eV": -2.04, "lower_mark_eV": -4.2, "upper_mark_eV": -0.9}, "Se 4p": {"electrons_per_atom": 4.7, "centre_eV": -2.47, "lower_mark_eV": -5.1, "upper_mark_eV": -0.6}}, "shares_within_0.3_eV_of_the_valence_band_top_percent": {"Se 4p": 90, "Cr 3d": 6, "In 5p": 1, "Zn 3d": 1, "the rest": 2}, "shares_within_0.3_eV_of_the_conduction_band_bottom_percent": {"Cr 3d": 56, "Se 4p": 27, "In 5p": 1, "In 5s": 1, "the rest": 15}, "shares_of_the_highest_filled_state_percent": {"Se 4p": 89, "Cr 3d": 9, "the rest": 2}, "shares_of_the_lowest_empty_state_percent": {"Cr 3d": 61, "Se 4p": 22, "In 5p": 1, "the rest": 16}}, "ground_state": {"method": "r²SCAN", "program": "our DFT code", "energy_above_hull_meV_per_atom": 43, "magnetic_order": "antiferromagnetic"}, "notes_on_the_results": {"notes": ["Part of In 5p lies far down, among the s bands, which pull its lower mark down to −13.1 eV, and can pull its centre too, which comes out at −6.24 eV, so neither is given as a value.", "The remaining notes are on the crystal's structure and ground state.", "Without a U, the gap in r²SCAN of a compound with moments on an open d shell can be several times too narrow."]}, "run_times": {"this_property": ["Our DFT code, r²SCAN single point with density of states (28 atoms, 48 k-points, 320-point k-mesh for the density of states, spin-polarised): 2.0 min on 16 vCPUs (AMD EPYC)."]}}